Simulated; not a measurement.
{"formula": "MgW4O12", "space_group": "P1", "property": "electric field gradients and quadrupole couplings", "method": {"name": "r²SCAN+U (U = 3 eV on W)", "program": "dft", "known_error": "In our tests on 74 crystals, none a known magnet or with a U, 83 quadrupole couplings lay typically 10% from the measured ones, but small ones can be far off, and in four salts with nearly degenerate d orbitals Fe's Mössbauer splittings were mostly 1.6 to 3 times too large."}, "notes": ["The gradients are for atoms at rest. Vzz is the tensor's principal value of largest size. A coupling is the size of eQVzz/h, for the isotope's tabulated quadrupole moment Q (Stone, IAEA, INDC(NDS)-0833, 2021). A site's number counts its element's sites in the structure's order.", "Spin–orbit coupling is left out, which can move the gradients at and beside W. In our tests it moved some heavy elements' by next to nothing, and Bi's in Bi₂Se₃ by over half.", "The gradients are those of the magnetic state, whose order, uneven filling of the orbitals or slight distortion can give a site a gradient or an asymmetry that the structure's symmetry forbids. Where it makes a site's atoms differ, the largest is given. An NQR line leaves out the hyperfine field of that order, which would split it.", "The remaining notes are on the crystal's structure and ground state.", "The magnetic orders were compared without spin–orbit coupling, which is strong on W, and can change which is lowest.", "r²SCAN+U can choose the wrong magnetic order, or give one to a crystal that really has none.", "A U can give moments to a compound with one d electron that really has none, as it does the metal SrVO₃, and VO₂, whose ions really pair."], "caution": "Some of these results are doubtful; see the notes after them.", "structure": {"cell": {"a": 7.53, "b": 7.425, "c": 8.438, "alpha": 89.91, "beta": 63.54, "gamma": 90.1}, "sites": [["Mg", "1a", 0.0205, 0.033, 0.0024], ["Mg", "1a", 0.5216, 0.9915, 0.9997], ["W", "1a", 0.135, 0.809, 0.2715], ["W", "1a", 0.1517, 0.3132, 0.2429], ["W", "1a", 0.3869, 0.7837, 0.7588], ["W", "1a", 0.4084, 0.2889, 0.7383], ["W", "1a", 0.6375, 0.7978, 0.2682], ["W", "1a", 0.6436, 0.3023, 0.2456], ["W", "1a", 0.8963, 0.7749, 0.763], ["W", "1a", 0.8976, 0.2801, 0.7365], ["O", "1a", 0.0208, 0.7494, 0.5039], ["O", "1a", 0.0237, 0.3436, 0.4967], ["O", "1a", 0.1285, 0.5557, 0.206], ["O", "1a", 0.1382, 0.2467, 0.7668], ["O", "1a", 0.1386, 0.8648, 0.766], ["O", "1a", 0.1614, 0.055, 0.3009], ["O", "1a", 0.2589, 0.8765, 0.0099], ["O", "1a", 0.2975, 0.236, 0.0008], ["O", "1a", 0.3322, 0.5447, 0.7977], ["O", "1a", 0.3975, 0.3472, 0.2468], ["O", "1a", 0.4063, 0.7766, 0.2268], ["O", "1a", 0.4631, 0.0483, 0.7082], ["O", "1a", 0.5162, 0.752, 0.5047], ["O", "1a", 0.5222, 0.3392, 0.4966], ["O", "1a", 0.5808, 0.0527, 0.2947], ["O", "1a", 0.6242, 0.7811, 0.7952], ["O", "1a", 0.651, 0.3444, 0.7429], ["O", "1a", 0.7049, 0.5536, 0.2084], ["O", "1a", 0.7466, 0.2342, 0.9946], ["O", "1a", 0.776, 0.8774, 0.0055], ["O", "1a", 0.8769, 0.0458, 0.6992], ["O", "1a", 0.8939, 0.8545, 0.2535], ["O", "1a", 0.9118, 0.2511, 0.2181], ["O", "1a", 0.9164, 0.5423, 0.8014]], "relaxed_in": "r²SCAN+U (U = 3 eV on W)", "starting_structure": "a calculated one from the Materials Project"}, "values": {"sites": {"Mg1": {"Vzz_1e21_V_per_m2": 0.68, "asymmetry": 0.22, "Vzz_axis": "towards a neighbouring O", "isotope": "25Mg", "quadrupole_coupling_size_MHz": 3.26, "highest_NQR_line_MHz": 0.969}, "Mg2": {"Vzz_1e21_V_per_m2": -2.12, "asymmetry": 0.7, "Vzz_axis": "along a", "isotope": "25Mg", "quadrupole_coupling_size_MHz": 10.2, "highest_NQR_line_MHz": 2.84}, "W1": {"Vzz_1e21_V_per_m2": 6.99, "asymmetry": 0.76}, "W2": {"Vzz_1e21_V_per_m2": 7.97, "asymmetry": 0.89}, "W3": {"Vzz_1e21_V_per_m2": 12.4, "asymmetry": 0.71}, "W4": {"Vzz_1e21_V_per_m2": null}, "W5": {"Vzz_1e21_V_per_m2": -8.81, "asymmetry": 0.59}, "W6": {"Vzz_1e21_V_per_m2": 10.5, "asymmetry": 0.66}, "W7": {"Vzz_1e21_V_per_m2": 20.9, "asymmetry": 0.67}, "W8": {"Vzz_1e21_V_per_m2": 6.87, "asymmetry": 0.94}, "O1": {"Vzz_1e21_V_per_m2": -3.05, "asymmetry": 0.8, "isotope": "17O", "quadrupole_coupling_size_MHz": 1.89, "highest_NQR_line_MHz": 0.516}, "O2": {"Vzz_1e21_V_per_m2": 3.65, "asymmetry": 0.79, "isotope": "17O", "quadrupole_coupling_size_MHz": 2.26, "highest_NQR_line_MHz": 0.62}, "O3": {"Vzz_1e21_V_per_m2": 2.87, "asymmetry": 0.16, "isotope": "17O", "quadrupole_coupling_size_MHz": 1.78, "highest_NQR_line_MHz": 0.53}, "O4": {"Vzz_1e21_V_per_m2": 3.9, "asymmetry": 0.97, "isotope": "17O", "quadrupole_coupling_size_MHz": 2.41, "highest_NQR_line_MHz": 0.642}, "O5": {"Vzz_1e21_V_per_m2": 5.61, "asymmetry": 0.58, "isotope": "17O", "quadrupole_coupling_size_MHz": 3.47, "highest_NQR_line_MHz": 0.984}, "O6": {"Vzz_1e21_V_per_m2": 3.3, "asymmetry": 0.32, "isotope": "17O", "quadrupole_coupling_size_MHz": 2.04, "highest_NQR_line_MHz": 0.601}, "O7": {"Vzz_1e21_V_per_m2": 4.76, "asymmetry": 0.28, "isotope": "17O", "quadrupole_coupling_size_MHz": 2.95, "highest_NQR_line_MHz": 0.871}, "O8": {"Vzz_1e21_V_per_m2": 4.07, "asymmetry": 0.3, "isotope": "17O", "quadrupole_coupling_size_MHz": 2.52, "highest_NQR_line_MHz": 0.744}, "O9": {"Vzz_1e21_V_per_m2": 2.06, "asymmetry": 0.58, "isotope": "17O", "quadrupole_coupling_size_MHz": 1.27, "highest_NQR_line_MHz": 0.361}, "O10": {"Vzz_1e21_V_per_m2": 3.07, "asymmetry": 0.16, "isotope": "17O", "quadrupole_coupling_size_MHz": 1.9, "highest_NQR_line_MHz": 0.567}, "O11": {"Vzz_1e21_V_per_m2": 4.39, "asymmetry": 0.46, "isotope": "17O", "quadrupole_coupling_size_MHz": 2.72, "highest_NQR_line_MHz": 0.784}, "O12": {"Vzz_1e21_V_per_m2": 2.39, "asymmetry": 0.33, "isotope": "17O", "quadrupole_coupling_size_MHz": 1.48, "highest_NQR_line_MHz": 0.434}, "O13": {"Vzz_1e21_V_per_m2": -2.65, "asymmetry": 0.73, "isotope": "17O", "quadrupole_coupling_size_MHz": 1.64, "highest_NQR_line_MHz": 0.454}, "O14": {"Vzz_1e21_V_per_m2": 3.29, "asymmetry": 0.48, "isotope": "17O", "quadrupole_coupling_size_MHz": 2.04, "highest_NQR_line_MHz": 0.587}, "O15": {"Vzz_1e21_V_per_m2": 3.08, "asymmetry": 0.37, "isotope": "17O", "quadrupole_coupling_size_MHz": 1.91, "highest_NQR_line_MHz": 0.558}, "O16": {"Vzz_1e21_V_per_m2": 5.64, "asymmetry": 0.46, "isotope": "17O", "quadrupole_coupling_size_MHz": 3.49, "highest_NQR_line_MHz": 1.01}, "O17": {"Vzz_1e21_V_per_m2": 4.13, "asymmetry": 0.31, "isotope": "17O", "quadrupole_coupling_size_MHz": 2.56, "highest_NQR_line_MHz": 0.754}, "O18": {"Vzz_1e21_V_per_m2": 2.66, "asymmetry": 0.24, "isotope": "17O", "quadrupole_coupling_size_MHz": 1.65, "highest_NQR_line_MHz": 0.489}, "O19": {"Vzz_1e21_V_per_m2": 3.93, "asymmetry": 0.42, "isotope": "17O", "quadrupole_coupling_size_MHz": 2.43, "highest_NQR_line_MHz": 0.706}, "O20": {"Vzz_1e21_V_per_m2": 5.08, "asymmetry": 0.37, "isotope": "17O", "quadrupole_coupling_size_MHz": 3.15, "highest_NQR_line_MHz": 0.92}, "O21": {"Vzz_1e21_V_per_m2": 1.86, "asymmetry": 0.47, "isotope": "17O", "quadrupole_coupling_size_MHz": 1.15, "highest_NQR_line_MHz": 0.333}, "O22": {"Vzz_1e21_V_per_m2": 4.28, "asymmetry": 0.27, "isotope": "17O", "quadrupole_coupling_size_MHz": 2.65, "highest_NQR_line_MHz": 0.784}, "O23": {"Vzz_1e21_V_per_m2": 3.19, "asymmetry": 0.8, "isotope": "17O", "quadrupole_coupling_size_MHz": 1.97, "highest_NQR_line_MHz": 0.54}, "O24": {"Vzz_1e21_V_per_m2": 1.86, "asymmetry": 0.67, "isotope": "17O", "quadrupole_coupling_size_MHz": 1.15, "highest_NQR_line_MHz": 0.323}}}, "ground_state": {"method": "r²SCAN+U", "program": "dft", "energy_above_hull_meV_per_atom": 97, "magnetic_order": "ferrimagnetic"}, "notes_on_the_results": {"notes": ["In 10²¹ V/m², Vzz comes out as −7.5 (asymmetry 0.57) at W4. That isn't given as a value, since it changes much with the k-points.", "At W1, W2, W3, W5, W6, W7, W8, O1, O2, O3, O4, O5, O6, O7, O8, O9, O10, O11, O12, O13, O14, O15, O16, O17, O18, O19, O20, O21, O22, O23 and O24, a coarser mesh of k-points may change the gradient by up to a quarter, or by 0.04 × 10²¹ V/m² where it is small.", "We haven't compared a gradient at W1, W2, W3, W5, W6, W7 and W8 with measurement, so the known error doesn't cover it.", "Where the asymmetry is near 1, Vzz's sign and axis say little.", "The remaining notes are on the crystal's structure and ground state.", "The crystal's structure is within 0.1 Å of space group Cm.", "The crystal's relaxation began in space group P1 with 17 atoms in the primitive cell, and didn't keep that symmetry.", "Another structure of this formula, one from the Materials Project in space group Pm, lies 18 meV per atom below the crystal.", "The electrons with a U may settle in several states, and this is the lowest that a search found in this cell.", "The ground state's Fermi level lies about 1.1 eV above a gap of about 1.5 eV, with 4 electrons between them for every 34 atoms.", "The crystal comes out as a metal with its U, which suits insulators: a U favours moments, and an order of charges or orbitals that would open a gap can be missed."]}, "run_times": {"this_property": ["r²SCAN+U single point with electric field gradients, 2 runs (34 atoms, spin-polarised): 2.7 min (120 k-points) and 4.2 min (240 k-points) on 16 vCPUs (AMD EPYC)."]}}